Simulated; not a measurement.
{"property": "adsorption energy", "adsorbate": "HF", "adsorbate_name": "hydrogen fluoride", "adsorbate_formula": "HF", "surface": "bare α-Al₂O₃(0001)", "series": ["Adsorption of the hydrides of C, N, O and F on bare α-Al₂O₃(0001), changing the element", "Adsorption of the hydrogen halides on bare α-Al₂O₃(0001), changing the halogen", "Adsorption of fluorinating gases on bare α-Al₂O₃(0001), changing the gas", "Adsorption of HF on bare oxides, changing the oxide", "Adsorption of HF on bare Al₂O₃, changing its form and face", "Adsorption of HF on α-Al₂O₃(0001), changing how the surface is ended"], "definition": "The energy of the slab with one adsorbate, less those of the relaxed clean slab and the free adsorbate, so that a negative one means binding. It has no zero-point, thermal or spin–orbit term.", "method": "Plane-wave PAW DFT, with a dipole correction and Gaussian smearing of 0.01 eV, extrapolated to none. r²SCAN+rVV10 relaxed the slabs at a cutoff of 570 eV with the Γ point. rev-vdW-DF2, RPBE-D3, HSE06-D3 and ωB97M-V are self-consistent single points on those structures, at 510 eV (570 for ωB97M-V). D3 is the dftd3 library's, with zero damping for RPBE and Becke–Johnson damping for HSE06. The free adsorbate is in a box, at Γ. The DFT code's cutoffs are the middle of a smooth edge, and its single points have its search for lower electronic states. The slab's runs have no spin, and that with the adsorbate was tested for a magnetic state.", "slab": "The slab was cut from the bulk crystal, with 4 Al–O₃–Al layers, of which the lowest is held. Its back is bare and relaxed. Its cell has 56 Al and 84 O, and one adsorbate on one side, which is 0.73 per nm².", "search": "The learned potential PET-MAD with D3 and another learned potential proposed poses from 208 starts and 32 further moves. DFT took a few steps in 9 trials, and went on to relax 8. The search was for the whole molecule, and didn't look for its reactions, whose products may lie much lower. Starts were put in contact, so a barrier may lie between the gas and a structure here.", "known_errors": "Against 25 measured energies of small molecules on bare MgO, TiO₂ and ZnO, r²SCAN+rVV10 passed our check. It missed them by 0.12 eV on average (20% of their mean), always binding too strongly, and changes between like cases by 0.08 eV (23%). The other methods' errors in the energies were 9% in rev-vdW-DF2, 17% in RPBE-D3, 24% in HSE06-D3 and 19% in ωB97M-V. None of those adsorbates split or took the slab's atoms, so this case counts as unchecked. In 76 adsorptions of molecules on silicon and, less often, its oxide and nitride, mostly weak ones, the mean differences from our values corrected to CCSD(T) were 8% (0.05 eV) for r²SCAN+rVV10, 10% for rev-vdW-DF2, 12% for ωB97M-V, 15% for RPBE-D3 and 17% for HSE06-D3. In 70 random cases, two searches that were at least as thorough as this one differed by over 0.05 eV in five (by up to 1.2 eV, or about 50%), and in a sixth only one of them found a minimum with the molecule whole. So a lower structure is missed in a few per cent or more. In 25 cases, 1.3 to 2 times the area moved the energy by 0.02 eV on average (1%), and 0.19 at most. In 27 cases on nine crystalline faces, a slab half as thick again moved it by 0.01 eV on average (1%) and 0.08 at most, but on rutile TiO₂(110) the thickness moved it by up to 0.3 eV (12%).", "outcome": "No start stayed whole when DFT relaxed it, even one that began with no bond to the surface, so there is no value for the whole adsorbate. The rest is for the lowest product of those starts or of the same at other sites, which needn't be the lowest that there is.", "energy_of_that_product_eV": {"r²SCAN+rVV10": -2.45, "rev-vdW-DF2": -2.28, "RPBE-D3": -2.26, "HSE06-D3": -2.35, "ωB97M-V": -2.37}, "agreement": "The 5 functionals agree on the sign. They span 0.19 eV, or 8% of r²SCAN+rVV10's value.", "in_r²SCAN+rVV10": {"geometry": {"about": "A bond here is a distance within 0.4 Å of the sum of two covalent radii, or 0.3 Å with H.", "binding": "It is split into F (bonded to the surface's Al) and H (bonded to the surface's O). Within the adsorbate 1 F–H bond opened.", "bonds_to_the_surface": {"adsorbate F to surface Al (which had bonds to 3 O)": {"ang": [1.66], "bond_index_ICOBI": [0.64]}, "adsorbate H to surface O (which had bonds to 3 Al)": {"ang": [0.97], "bond_index_ICOBI": [0.77]}}, "height_of_its_lowest_F_over_the_outermost_Al_and_O_ang": 2.29, "largest_move_in_the_slab_but_for_H_ang": {"Al": 0.57}, "shortest_distance_to_its_periodic_images_ang": 10.83}, "rVV10's_term_within_the_whole_eV": -0.06, "bader_charges_e": {"net_on_the_adsorbate's_atoms": -0.26, "at_its_closest_bonds_before_and_after": {"adsorbate F": [-0.72, -0.89], "surface Al (which had bonds to 3 O)": [2.55, 2.59], "adsorbate H": [0.72, 0.63], "surface O (which had bonds to 3 Al)": [-1.71, -1.51]}}, "dipole_of_the_free_adsorbate_debye": 1.79, "shift_of_the_vacuum_level_on_adsorption_eV": 0.62, "other_relaxed_structures": [{"binding": "It is split into F (bonded to the surface's Al) and H (bonded to the surface's O). Within the adsorbate 1 F–H bond opened. Within the slab 3 Al–O bonds formed.", "energy_from_the_same_zero_eV": -2.28}], "structure": {"about": "In Å, from the slab's nearest atom, with z along the outward normal.", "cell_ang": [[12.576, 0.0, 0.0], [-6.288, 10.891, 0.0], [0.0, 0.0, 24.0]], "adsorbate": ["F -1.45 0.51 2.25", "H 0.43 -0.42 0.76"], "nearest_atoms_of_the_slab": ["O 0.00 0.00 0.00", "Al -1.66 0.62 0.61", "O 1.65 -2.02 -0.12", "Al 0.26 -1.57 -1.34", "Al 1.17 1.12 -0.98", "O -0.88 -2.43 -0.10", "O 2.66 0.66 -0.10", "Al 3.01 -1.00 -0.30", "O -2.78 -0.46 -0.13", "O -1.79 2.18 -0.12", "O 1.46 -0.39 -2.21", "O 0.78 2.61 -0.07", "O -1.28 -1.07 -2.25", "O -0.20 1.53 -2.21", "Al -2.41 -1.99 -0.94", "Al -0.63 -4.10 0.07"]}}, "orbital_levels_from_the_vacuum_eV": {"about": "A thin slab's edges differ from a thick crystal's, and may be those of either face. An empty level within 1.2 eV of the vacuum is left out.", "r²SCAN+rVV10": {"clean_slab_over_the_whole_zone": {"highest_filled": -6.63, "lowest_empty": -1.29}, "free_adsorbate": {"highest_filled": -10.07}, "with_the_adsorbate_on_the_mesh": {"highest_filled": -7.04, "lowest_empty": -1.85, "shares_of_those_on_the_adsorbate": [0.01, 0.01]}}, "HSE06": {"clean_slab_over_the_whole_zone": {"highest_filled": -7.37}, "free_adsorbate": {"highest_filled": -11.42}, "with_the_adsorbate_on_the_mesh": {"highest_filled": -7.84, "lowest_empty": -1.77, "shares_of_those_on_the_adsorbate": [0.01, 0.01]}}}, "runs_below": "They are those on the slab with its adsorbate, and any that ran out of memory. The references' had like inputs, and are left out with their warnings. The first steps were stopped after six on purpose, which the DFT code can call a failure.", "run_times": ["relaxations with a learned potential, and not DFT, 2 runs (142 atoms): 2 to 39 s each on one shared H100.", "anneals by molecular dynamics, and relaxations with a learned potential, and not DFT (142 atoms): 35 s on one shared H100.", "search for poses with the learned potential PET-MAD-S 1.6.0 and D3 (142 atoms): 929 s on 16 vCPUs (AMD EPYC).", "r²SCAN+rVV10 first steps from several poses in the DFT code, 3 runs (142 atoms): 38 to 179 s each on 8 vCPUs (AMD EPYC).", "r²SCAN+rVV10 relaxation, 8 runs (142 atoms): 60 to 189 s each on 8 vCPUs (AMD EPYC).", "r²SCAN+rVV10 single point, 2 runs (142 atoms): 69 to 119 s each on 8 vCPUs (AMD EPYC).", "rev-vdW-DF2 and RPBE single points (142 atoms): 26 s on 8 vCPUs (AMD EPYC).", "HSE06 single point (142 atoms): 18 s on one H200.", "ωB97M-V single point (142 atoms): 17 s on one H200."]}